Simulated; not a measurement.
{"formula": "FeScF6", "space_group": "Fm-3m", "property": "relaxed structure and formation energy", "method": {"name": "r²SCAN+U (U = 2.5 eV on Fe)", "program": "dft", "known_error": "On oxides and halides with a U in our tests, it missed measured formation enthalpies by 0.03 eV per atom and volumes by 1% on average. Its competing phases and elements may have used any of our builds. Put on one zero, their energies agreed within 0.13 meV per atom in nine of ten, but about one magnetic run in fifty ended in another state."}, "notes": ["A learned potential took the relaxation's first steps, and DFT finished it. No distortion of lower symmetry was looked for, except any that an order of spins or orbitals brings, so the crystal may be unstable against one.", "The hull is built from a list of measured and predicted phases of these elements, in the same method. Most of those were relaxed by a learned potential and then loosely by DFT, which in a few left the potential's cell as it was.", "The energies of the metals with a U, and of O₂, F₂ and Cl₂, each have a shift that is fitted to measured formation enthalpies.", "In our tests on fluorides of Cr and Co, the method favoured the metal's higher valence by about 0.2 eV per metal atom, which bears on the energy above the hull.", "The formation energy is relative to Fe's fitted energy, hcp Sc (ferromagnetic in r²SCAN, unlike the real metal; the moments lower that metal by about 40 meV per Sc atom) and F₂'s fitted energy.", "Our list of phases has no other structure of this formula, so none was compared.", "Its gap is called direct or indirect in the zone of the magnetic cell, which is twice as large as the crystal's primitive cell and folds its bands.", "In our tests on five chlorides and bromides, the gap in r²SCAN with a U was up to 1.5 eV too narrow. We have tested no fluoride, whose gap may be several eV too narrow.", "r²SCAN+U can choose the wrong magnetic order, or give one to a crystal that really has none."], "values": {"formation_energy_eV_per_atom": -3.443, "energy_above_hull_meV_per_atom": 12, "band_gap_eV": 4.36, "gap_is_direct": true, "least_direct_gap_eV": 4.36, "density_g_per_cm3": 2.9, "volume_Å3_per_atom": 15.36, "magnetic_order": "antiferromagnetic", "kind_of_order_is_decided_in_this_method": true, "net_moment_μB_per_formula_unit": 0.0, "dimensions_of_bonding": 3, "is_polar": false, "nearest_neighbours_Å": {"Fe–F": 1.93, "Sc–F": 2.01}, "neighbours": {"Fe": "6 F at 1.93 Å [FeF₆ octahedron]", "Sc": "6 F at 2.01 Å [ScF₆ octahedron]", "F": "1 Fe at 1.93 Å and 1 Sc at 2.01 Å (Fe–F–Sc 180°)"}, "shortest_distances_of_other_pairs_Å": {"Fe–Sc": 3.95}, "lowest_mixture_of_other_formulas": [{"formula": "FeF3", "space_group": "R-3c", "share_of_atoms": 0.5, "formation_energy_eV_per_atom": -2.638, "structure_is_from": "the Materials Project"}, {"formula": "ScF3", "space_group": "Pm-3m", "share_of_atoms": 0.5, "formation_energy_eV_per_atom": -4.272, "structure_is_from": "the Materials Project"}], "energy_above_that_mixture_meV_per_atom": 12}, "structure": {"cell": {"a": 7.892}, "sites": [["Fe", "4a", 0, 0, 0], ["Sc", "4b", 0.5, 0.5, 0.5], ["F", "24e", 0.2449, 0, 0]], "relaxed_in": "r²SCAN+U (U = 2.5 eV on Fe)", "before_relaxation": {"source": "a calculated one from the Alexandria database", "space_group": "Fm-3m", "cell": {"a": 7.966}, "sites": [["Fe", "4a", 0, 0, 0], ["Sc", "4b", 0.5, 0.5, 0.5], ["F", "24e", 0.2451, 0, 0]]}}, "notes_on_the_results": {"notes": ["Through its 6 F, Fe shares corners with 6 Sc. Through its 6 F, Sc shares corners with 6 Fe.", "The relaxed crystal is itself among the listed phases, one from Alexandria.", "Occupations of the d shells' natural orbitals, out of 1 for each spin, with U = 2.5 eV on Fe: Fe, majority 0.99 × 5 and minority 0.18 × 2, 0.08 × 3."]}, "run_times": {"relaxation_and_ground_state": ["The learned potential PET-OMat, first guess at the structure, which DFT may not use (8 atoms): 12 s on 4 vCPUs (AMD EPYC).", "r²SCAN+U single point, 7 runs (spin-polarised): from 5 s (8 atoms, 4×4×4 k-mesh, light settings) to 14 s (8 atoms, 8×8×8 k-mesh) on 4 vCPUs (AMD EPYC), summing to 64 s.", "r²SCAN+U single point (16 atoms, 256 k-points, spin-polarised): 13 s on 16 vCPUs (AMD EPYC).", "r²SCAN+U relaxation (8 atoms, 4×4×4 k-mesh, spin-polarised, 4 steps): 10 s on 4 vCPUs (AMD EPYC).", "r²SCAN+U single point (8 atoms, 4×4×4 k-mesh, light settings): 5 s on 4 vCPUs (AMD EPYC).", "r²SCAN+U single point with band energies, 2 runs (16 atoms, 256 k-points, spin-polarised): 11 s (bands at 14 k-points) and 13 s (bands at 35 k-points) on 16 vCPUs (AMD EPYC).", "Together these used 16 vCPU-minutes."]}}